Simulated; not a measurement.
{"material": "amorphous In₄₆Ge₂₂Sn₁₉Zn₁₃ oxide", "nominal_atomic_percent": {"Ge": 8.33, "In": 17.42, "O": 62.12, "Sn": 7.2, "Zn": 4.92}, "how_its_cells_were_made": "The learned potential PET-MAD-S 1.6 cooled 6 melts of about 101 atoms (starting temperature 3300 to 4100 K) at 72 to 89 K/ps, with its pressure corrected to DFT's, to 45% of their starting temperature, and then to 300 K in a few ps. VASP, in r²SCAN+rVV10 without spin, then relaxed each glass's atoms and volume at 0 K. Springs kept the hot anions from pairing. So fast a quench leaves more disorder than a real glass has, and the composition may really crystallise or unmix.", "cell": "Number 3 of 6. One cell's values scatter about the glass's.", "atoms_in_the_cell": {"Ge": 8, "In": 18, "O": 64, "Sn": 8, "Zn": 5}, "structure": {"method": "A learned potential's quench, last relaxed in r²SCAN+rVV10 by our DFT code.", "cubic_cell_side_angstrom": 10.847, "positions_angstrom": {"Ge": [[0.61, 6.66, 2.09], [1.23, 9.03, 8.26], [7.04, 9.3, 3.34], [9.72, 7.84, 9.24], [8.44, 7.84, 1.27], [8.66, 2.68, 5.97], [9.63, 3.83, 2.46], [6.11, 5.42, 8.15]], "In": [[8.75, 5.85, 4.55], [9.05, 8.98, 6.4], [8.88, 1.05, 0.73], [3.49, 0.49, 3.1], [6.21, 5.63, 2.4], [0.9, 9.84, 0.78], [1.65, 6.57, 5.59], [0.0, 1.02, 3.45], [0.57, 4.5, 10.35], [7.89, 4.52, 10.66], [6.69, 8.48, 8.8], [1.11, 3.3, 5.46], [5.23, 1.39, 6.1], [4.34, 4.8, 5.14], [3.86, 5.15, 0.36], [6.7, 2.36, 3.31], [9.61, 5.34, 7.68], [4.06, 0.02, 8.65]], "O": [[10.27, 3.7, 8.79], [2.65, 9.66, 4.01], [2.69, 8.31, 8.99], [3.88, 6.95, 4.7], [8.39, 8.27, 10.37], [6.91, 0.09, 2.57], [2.56, 4.86, 9.61], [8.71, 2.12, 2.46], [10.26, 6.2, 9.57], [4.11, 9.67, 1.68], [0.26, 5.16, 6.19], [10.32, 7.74, 1.26], [2.32, 4.61, 4.38], [4.99, 1.36, 4.05], [4.34, 6.57, 1.83], [5.45, 6.72, 9.17], [7.33, 9.26, 5.16], [10.09, 2.38, 5.02], [1.89, 0.74, 1.83], [1.01, 10.76, 7.69], [9.73, 0.75, 9.69], [7.52, 2.43, 10.17], [5.94, 1.0, 8.05], [3.63, 0.09, 6.64], [2.07, 8.14, 1.34], [5.88, 4.4, 0.57], [8.03, 9.92, 7.95], [3.22, 3.34, 1.26], [0.34, 3.03, 2.8], [5.13, 9.49, 9.92], [1.81, 1.33, 4.65], [3.12, 5.61, 6.98], [1.07, 2.35, 10.34], [6.88, 6.75, 4.09], [9.07, 1.75, 7.41], [8.1, 4.28, 3.29], [10.21, 10.69, 1.85], [7.44, 10.75, 10.6], [10.71, 10.19, 4.96], [7.9, 6.17, 1.24], [4.09, 3.11, 6.33], [8.38, 7.36, 7.92], [5.3, 8.92, 3.81], [10.63, 8.16, 7.68], [5.15, 4.07, 8.7], [1.28, 7.39, 3.59], [9.82, 7.43, 5.25], [1.59, 2.66, 7.4], [1.51, 5.44, 1.22], [5.91, 5.82, 6.44], [0.2, 9.03, 9.83], [10.28, 5.54, 2.97], [2.53, 10.65, 10.22], [8.69, 8.61, 2.92], [8.45, 4.41, 6.14], [9.67, 3.96, 0.69], [5.22, 8.5, 7.17], [7.2, 1.97, 5.34], [4.86, 1.26, 0.72], [3.71, 2.09, 9.29], [1.95, 8.54, 6.52], [6.72, 8.56, 1.56], [7.7, 4.95, 8.68], [5.43, 4.08, 3.54]], "Sn": [[1.85, 10.43, 5.73], [0.15, 1.82, 8.59], [7.82, 0.87, 8.8], [5.73, 7.75, 5.43], [3.49, 8.1, 2.96], [3.24, 3.74, 8.05], [5.84, 10.33, 0.85], [2.79, 1.66, 0.24]], "Zn": [[10.45, 8.63, 3.84], [3.38, 8.8, 10.76], [3.83, 7.22, 7.88], [2.04, 3.97, 2.59], [5.56, 2.66, 10.22]]}}, "density": {"method": "The volume that VASP's r²SCAN+rVV10 gave after the learned potential's quench.", "known_error": "It was 4% from the measured density (root mean square) in 45 oxide glasses and dense films.", "g_per_cm3": 6.44}, "thermal_conductivity": {"method": "Calculated by the harmonic theory of Allen and Feldman, in r²SCAN+rVV10 without spin, by our plane-wave PAW DFT code. That relaxed the cell's atoms again at its volume, to 0.003 eV/Å, and found its force constants by perturbation theory, at 500 eV and Γ. They were interpolated to 4×4×4 wavevectors, with the long-ranged forces of the Born charges. A mode's diffusivity sums its couplings to the others by the heat flux, and we gave that sum's delta function a Gaussian's standard deviation of 1 meV, which is four spacings of the lower half of the modes. The modes have Bose–Einstein statistics, and the structure is frozen at every temperature. Anharmonicity, the long free paths of sound waves, any electrons' heat and a film's interfaces are left out.", "known_error": "It usually reads low, and it failed its check on films. For about 55 bulk oxide glasses at room temperature, it gave a median 0.8 of the measured value, and 0.65 to 1.1 for eight in ten. About a quarter of those were measured as diffusivities, which we multiplied by our own heat capacities. For 19 oxide and nitride films the median was 0.8 too, but that range was 0.5 to 1.6, and it predicted the changes between one laboratory's films no better than assuming none. In–Zn and In–Ga–Zn oxides read 0.45 to 0.75, and no oxide of Hf or Zr could be checked. Other temperatures are nearly unchecked, and the cold values can be much lower still, as Si₃N₄'s was at 100 K.", "at_300_k_w_per_m_k": 0.811, "along_x_y_and_z_at_300_k_w_per_m_k": [0.81, 0.745, 0.879], "by_temperature_w_per_m_k": {"100 K": 0.455, "150 K": 0.599, "200 K": 0.697, "250 K": 0.765, "300 K": 0.811, "400 K": 0.868, "500 K": 0.899, "600 K": 0.917}}, "dielectric_response": {"method": "Perturbation theory in r²SCAN+rVV10 by our DFT code, on a shifted 2×2×2 mesh, with the ions' part from the harmonic modes at Γ. One soft mode can dominate that part in a cell.", "known_error": "These weren't themselves checked against measurements. In 356 oxide cells both constants were a median 2% above those of a method in VASP, whose static constant erred by about 25% against measured oxides. That one was 1.6 to 1.8 times too high for five of nine films with much La or Zr, and only 0.4 to 0.6 of the four highest measured constants, those of Nb₂O₅, SrTa₂O₆, LaLuO₃ and a bismuth borate.", "electronic_dielectric_constant": 4.24, "static_dielectric_constant": 15.5, "mean_born_charges_e": {"Ge": 3.63, "In": 3.36, "O": -2.08, "Sn": 4.12, "Zn": 2.2}}, "run_times": ["r²SCAN+rVV10 relaxation, perturbation theory with a field and Allen–Feldman sums in our DFT code (103 atoms): 558 s on 16 vCPUs (AMD EPYC)."]}